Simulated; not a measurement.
{"formula": "Cr2GeS4", "space_group": "Fd-3m", "property": "surface energy and work function", "of": {"face": "(1 1 0)", "terminations": ["CrGeS2, with S at 1.61 Å beneath it as cut", "S, with Cr at 0.21 Å beneath it as cut"]}, "method": {"name": "r²SCAN on a slab", "program": "dft", "known_error": "In our r²SCAN tests on four faces of Fe and Ni, work functions were 0.25 to 1.0 eV too low, and Fe's mean surface energy matched measurement; other magnets' are untested."}, "notes": ["The slab was started in the crystal's magnetic order, and no other was tried at the face.", "The surface stress is rough: in our test on one face of a metal, it went from 0.8 to 1.9 N/m with the mesh and the thickness.", "The moments are sizes, for each element's outermost atoms, however deep those lie. Each is within a sphere whose radius is about 0.4 of its atom's shortest bond, so a change in that bond at the face changes the value by that alone.", "The cut breaks 10.7 Cr–S (2.43 Å) and 2.7 Ge–S (2.48 Å) bonds per nm², for the two new faces together.", "The slab's two sides differ, so its energy and stress are their means, and any pair of numbers is in the order of the terminations.", "The slab is bare and stoichiometric. A learned potential (PET-OMat) chose its cut and starting positions, from which r²SCAN relaxed it, with its middle held. A reconstruction may have been missed, and no other thickness was tried.", "The remaining notes are on the crystal's structure and ground state.", "Without a U, r²SCAN can turn an insulating sulfide or selenide with moments into a metal, as r²SCAN did GaV₄S₈ in our tests, though most such metals had no gap in HSE06 either.", "r²SCAN can give a metal moments that are too large, or that the real one lacks, and can choose the wrong order."], "values": {"mean_surface_energy_J_per_m2": 0.6, "work_function_eV": [4.61, 5.1], "mean_tensile_surface_stress_averaged_over_directions_N_per_m": 0.5, "outer_atoms_move_out_from_slab_middle_A": [{"S": -0.12, "Cr": -0.37, "Ge": 0.12}, {"S": -0.04}], "moment_within_spheres_of_topmost_atoms_μB": [{"Cr": 3.04}, {"Cr": 2.71}], "their_moment_within_spheres_in_the_crystal_μB": [{"Cr": 2.9}, {"Cr": 2.9}]}, "structure": {"origin_choice": 2, "cell": {"a": 10.28}, "sites": [["Cr", "16c", 0, 0, 0], ["Ge", "8b", 0.375, 0.375, 0.375], ["S", "32e", 0.2356, 0.2356, 0.2356]], "relaxed_in": "r²SCAN", "starting_structure": "a calculated one from the Open Quantum Materials Database", "slab": {"atoms": 42, "thickness_A": 10.9, "surface_cell": {"a": 7.27, "b": 10.28, "gamma": 90.0}}}, "ground_state": {"method": "r²SCAN", "program": "dft", "energy_above_hull_meV_per_atom": 86, "magnetic_order": "ferromagnetic"}, "notes_on_the_results": {"notes": ["Another cut of this face gives 0.61 J/m², as the mean of its two sides.", "Another cut of this face gives 0.6 J/m²."]}, "run_times": {"this_property": ["The learned potential PET-OMat, first guess at the structure, which DFT may not use (14 atoms): 15 s on 4 vCPUs (AMD EPYC).", "The learned potential PET-OMat, screening and relaxations of candidate slabs, 3 runs (at most 96 atoms): from 2.1 min (1 face) to 6.0 min (7 faces) on 16 vCPUs, summing to 11 min.", "r²SCAN relaxation in a fixed cell, 5 runs (spin-polarised, cell with vacuum): from 78 s to 4.7 min (both of those: 42 atoms, 20 k-points, 7 steps) on 16 vCPUs, summing to 13 min.", "r²SCAN single point, 8 runs (spin-polarised): from 69 s (42 atoms, 48 k-points, cell with vacuum) to 5.0 min (28 atoms, 416 k-points) on 16 vCPUs, summing to 19 min.", "Together these used 12 vCPU-hours.", "These runs were for 5 cuts of its faces together."]}}